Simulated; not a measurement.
{"formula": "MnFeTe2", "space_group": "P-4m2", "property": "Bader charges", "method": {"name": "r²SCAN+rVV10, with Bader's analysis of the density", "program": "our DFT code", "known_error": "In our tests on over 100 crystals, our DFT code's and VASP's mean charges of an element differed by 0.01 e in the median, and by about 0.3 e at most, in perchlorates, where our DFT code's match a calculation with all the electrons."}, "notes": ["A Bader charge is not an oxidation state: in a salt it's usually smaller, and in an alloy it also counts how the atoms share the space.", "Our own script averages the atoms' charges, and gives any maximum of the density on a bond between two like atoms of a non-metal or metalloid to those atoms.", "The values leave out spin–orbit coupling.", "The remaining notes are on the crystal's structure and ground state.", "r²SCAN's large moments can open a gap in a chalcogenide or pnictide of Fe, Co or Ni that is really a metal, as FeSe is, though a real gap may also be over twice as wide.", "r²SCAN+rVV10 can choose the wrong magnetic order, or give one to a crystal that really has none."], "caution": "The crystal's structure or ground state is in some doubt; see the notes after the results.", "values": {"mean_charges_e": {"Mn": 0.81, "Fe": 0.56, "Te": -0.68}, "mean_basin_volumes_Å3": {"Mn": 14.2, "Fe": 14.9, "Te": 38.8}}, "structure": {"cell": {"a": 4.12, "c": 6.298}, "sites": [["Mn", "1a", 0, 0, 0], ["Fe", "1b", 0.5, 0.5, 0], ["Te", "2g", 0, 0.5, 0.2716]], "relaxed_in": "r²SCAN+rVV10", "starting_structure": "a calculated one from the Alexandria database"}, "ground_state": {"method": "r²SCAN+rVV10", "program": "our DFT code", "energy_above_hull_meV_per_atom": 71, "magnetic_order": "antiferromagnetic", "kind_of_order_is_decided_in_this_method": false}, "notes_on_the_results": {"notes": ["The remaining notes are on the crystal's structure and ground state.", "The magnetic order is undecided, since the states that were compared may fill their orbitals differently.", "In its magnetic order, a distortion strains the crystal by up to 2.7%, which is averaged out in the structure that is given."]}, "run_times": {"this_property": ["Our DFT code, r²SCAN+rVV10 single point with Bader charges (8 atoms, 256 k-points, spin-polarised): 31 s on 16 vCPUs (AMD EPYC)."]}}